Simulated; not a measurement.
{"series": "Loss of X from Sn(NMe2)2X2 as a radical, in the gas", "what_changes": "the ligand X", "about": "These values are gathered from the members' own records, and the series may have further members that aren't given here. A pair of members is compared in the methods that have both. The methods disagree on it if two put it in opposite orders, each by more than any stated margin, and it's otherwise too close to tell if one is within that margin. Signs are counted likewise. A percentage is null where the mean size is within the margin. Agreement between methods doesn't show that they're right.", "quantities": [{"quantity": "the reaction's enthalpy at 298 K, in kJ/mol", "methods_and_checks": ["Single points, in Gaussian bases, on PBE0-D3(BJ) structures, with shared vibrational and spin–orbit terms. CCSD(T) is in a triple-zeta basis, with MP2's correction to quadruple zeta. A member may never have been made. The check that follows covers only the members that are marked as within it. On 36 measured main-group bond enthalpies (nearly all to H, halogens or alkyls, and none of them to Ga or In), ωB97M-V is off by a mean of 10 kJ/mol (3.1%), and passes the marks that were set beforehand."], "members": [{"member": "SnH2(NMe2)2 (X = H)", "note": "It's within the check.", "ωB97M-V": 295.8, "PBE0-D3(BJ)": 275.6, "r²SCAN-D4": 264.7, "ωB97M(2)": 296.5, "CCSD(T)": 296.6}, {"member": "SnMe2(NMe2)2 (X = Me)", "note": "It's within the check.", "ωB97M-V": 276.1, "PBE0-D3(BJ)": 258.6, "r²SCAN-D4": 229.0, "ωB97M(2)": 278.7, "CCSD(T)": 274.2}, {"member": "SnCl2(NMe2)2 (X = Cl)", "note": "It's within the check. The DFT code warned of SnCl(NMe2)2 in CCSD(T) (reference not lowest), so that method's value is less sure.", "ωB97M-V": 364.5, "PBE0-D3(BJ)": 345.6, "r²SCAN-D4": 330.4, "ωB97M(2)": 364.0, "CCSD(T)": 354.8}, {"member": "Sn(NH2)2(NMe2)2 (X = NH2, amido)", "ωB97M-V": 299.9, "PBE0-D3(BJ)": 277.0, "r²SCAN-D4": 252.1, "ωB97M(2)": 304.1, "CCSD(T)": 299.0}, {"member": "Sn(NMe2)2(OiPr)2 (X = OiPr, isopropoxo)", "ωB97M-V": 321.0, "PBE0-D3(BJ)": 291.8, "r²SCAN-D4": 271.8, "ωB97M(2)": 327.1, "CCSD(T)": 328.8}], "agreement": {"margin": 4.0, "all methods": {"on_each_member's_sign": {"agree": 5, "disagree": 0}, "on_each_pair's_order": {"agree": 9, "disagree": 1}}, "PBE0-D3(BJ) against ωB97M-V": {"on_each_member's_sign": {"agree": 5, "disagree": 0}, "on_each_pair's_order": {"agree": 9, "disagree": 0, "too_close_to_tell": 1}, "mean_difference": -21.7, "mean_absolute_difference_as_percent_of_the_mean_size": 7.0, "mean_absolute_difference_in_changes_between_members_as_percent_of_their_mean_size": 13.6}, "r²SCAN-D4 against ωB97M-V": {"on_each_member's_sign": {"agree": 5, "disagree": 0}, "on_each_pair's_order": {"agree": 9, "disagree": 1}, "mean_difference": -41.9, "mean_absolute_difference_as_percent_of_the_mean_size": 13.4, "mean_absolute_difference_in_changes_between_members_as_percent_of_their_mean_size": 24.7}, "ωB97M(2) against ωB97M-V": {"on_each_member's_sign": {"agree": 5, "disagree": 0}, "on_each_pair's_order": {"agree": 10, "disagree": 0}, "mean_difference": 2.62, "mean_absolute_difference_as_percent_of_the_mean_size": 0.9, "mean_absolute_difference_in_changes_between_members_as_percent_of_their_mean_size": 8.3}, "CCSD(T) against ωB97M-V": {"on_each_member's_sign": {"agree": 5, "disagree": 0}, "on_each_pair's_order": {"agree": 9, "disagree": 0, "too_close_to_tell": 1}, "mean_difference": -0.78, "mean_absolute_difference_as_percent_of_the_mean_size": 1.4, "mean_absolute_difference_in_changes_between_members_as_percent_of_their_mean_size": 18.7}}}, {"quantity": "the length of the bond that breaks, in Å", "methods_and_checks": ["Relaxed in PBE0-D3(BJ), in the DFT code. On 33 measured gas-phase bond lengths, PBE0-D3(BJ) is off by a mean of 0.009 Å (0.5%), and passes the marks that were set beforehand."], "members": [{"member": "SnH2(NMe2)2 (X = H)", "PBE0-D3(BJ)": 1.718}, {"member": "SnMe2(NMe2)2 (X = Me)", "PBE0-D3(BJ)": 2.133}, {"member": "SnCl2(NMe2)2 (X = Cl)", "PBE0-D3(BJ)": 2.331}, {"member": "Sn(NH2)2(NMe2)2 (X = NH2, amido)", "PBE0-D3(BJ)": 2.028}, {"member": "Sn(NMe2)2(OiPr)2 (X = OiPr, isopropoxo)", "PBE0-D3(BJ)": 1.972}]}]}